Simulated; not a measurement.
{"formula": "La2GeS5", "space_group": "P2_1/c", "property": "effective masses", "method": {"name": "r²SCAN+rVV10 without spin–orbit coupling or phonons, as the bare bands' conductivity masses, averaged over each edge's carriers at 300 K", "program": "The DFT code and BoltzTraP2 26.3.1", "known_error": "In our tests against HSE06 with spin–orbit coupling, r²SCAN's mean masses were 8% off for the electrons of 12 semiconductors and 13% off for the holes of nine, which were mostly too light."}, "notes": ["A carrier's mass is the harmonic mean over directions.", "The distance to the next band is the least at one k-point, among the states within 0.1 eV of the edge.", "Coordinates of k are in the reciprocal axes of the conventional cell.", "The remaining notes are on the crystal's structure and ground state.", "A crystal with this formula and space group has been made, but this one began from another, predicted structure, and needn't have the same arrangement of atoms.", "The gap in r²SCAN+rVV10 is typically 20 to 30% too narrow, by our tests."], "caution": "The crystal's structure or ground state is in some doubt; see the notes after the results.", "structure": {"cell": {"a": 11.561, "b": 8.664, "c": 8.617, "beta": 108.38}, "sites": [["La", "4e", 0.0271, 0.127, 0.2329], ["La", "4e", 0.3736, 0.1352, 0.0502], ["Ge", "4e", 0.3062, 0.5854, 0.0271], ["S", "4e", 0.111, 0.616, 1.0038], ["S", "4e", 0.111, 0.119, 0.944], ["S", "4e", 0.2921, 0.0947, 0.3333], ["S", "4e", 0.3707, 0.7021, 0.4476], ["S", "4e", 0.4206, 0.0593, 0.7327]], "relaxed_in": "r²SCAN+rVV10", "starting_structure": "a calculated one from the Alexandria database"}, "values": {"electron_mass_mₑ": 1.8, "electron_masses_by_direction_mₑ": {"along b": 0.88, "at 4° from c": 2.1, "at 4° from the normal to the bc plane": 14}, "electron_density_of_states_mass_mₑ": 3.6, "effective_density_of_conduction_states_at_300_K_per_cm3": 1.7e+20, "conduction_bottom_at": "near k = (0.44, 0.45, 0.04)", "distance_to_the_next_conduction_band_eV": 0.0, "hole_mass_mₑ": 1.7, "hole_masses_by_direction_mₑ": {"at 7° from the normal to the ab plane": 0.78, "along b": 2.7, "at 7° from a": 7.3}, "hole_density_of_states_mass_mₑ": 2.2, "effective_density_of_valence_states_at_300_K_per_cm3": 8e+19, "valence_top_at": "Γ", "distance_to_the_next_valence_band_eV": 0.14}, "ground_state": {"method": "r²SCAN+rVV10", "program": "dft", "energy_above_hull_meV_per_atom": 64, "magnetic_order": "none"}, "notes_on_the_results": {"notes": ["The remaining notes are on the crystal's structure and ground state.", "The crystal lies 64 meV per atom above another structure of this formula, a measured one (COD 2107098) in space group P2_1/c too but with its atoms arranged differently."]}, "run_times": {"this_property": ["r²SCAN+rVV10 single point with band energies, 7 runs (32 atoms, 18 k-points): from 18 s (bands at 1 k-point) to 5.8 min (bands at 320 k-points) on 16 vCPUs, summing to 17 min.", "BoltzTraP2, band interpolation and Boltzmann transport (32 atoms, 10 bands, 474 irreducible k-points): 17 s on 4 vCPUs (AMD EPYC).", "Together these used 4.4 vCPU-hours."]}}